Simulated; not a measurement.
{"material": "amorphous Al₀.₉La₀.₁O₁.₅ on monolayer MoTe₂", "family": "amorphous insulators on monolayer channels", "design": {"channel": "MoTe2", "host": "Al", "guest": "La", "share": 0.1, "nitrogen": 0}, "what": "one cell of amorphous Al₀.₉La₀.₁O₁.₅", "formula": "Al43La5O72", "method": "Quenched from the melt with the learned potential PET-MAD, which also gave the vibrations, and relaxed with its cell in r²SCAN (our DFT code). The gap with vibrations is from one snapshot, so its difference from the gap at rest is noisy. A gap is at Γ. It passes over one filled level for every 20 anions, and up to as many empty ones that are spread over fewer than ten atoms. Our DFT code is version 0.2.0, and VASP is version 6.6.1, in our patched build r10. PET-MAD gives forces in two ways, as the gradient of its energy and by a quicker direct prediction, which needn't agree with it. This cell was quenched with the gradient, and the glasses in the method's own check against measurements with the direct forces. The optical permittivity is from r²SCAN in VASP.", "check_against_measurements": {"summary": "This method failed its check, against 20 barriers for holes by photoemission on MoS₂ and WS₂ of one or more layers. A change of insulator was 1.31 eV off (root mean square), where 0.5 was allowed and predicting no change gives 1.28. The values were 1.0 eV off, and the worst, one each of TiO₂ and ZnO, 2.5 eV. Three changes of channel on silica were 0.95 eV off, against 0.57. Six conduction edges by internal photoemission were from 0.4 eV too low to 1.4 eV too high. These figures are from before hydrogen was tethered to the anions in the melt. The channel's gap, which the barrier for electrons subtracts, is unchecked, as are the density, the permittivity and the bonds.", "properties": {}}, "caveats": ["By our own rule, a cell is partly crystallised if its cations' strongest Bragg peak is over half a perfect crystal's. Glassy ones have 0.15 to 0.4 of it, and some lie between.", "The hybrid's gaps of these glasses can miss those of real films by about 2 eV either way. Silica's is 9.9 eV against a measured 8.9 (Afanas'ev and Stesmans, 2000)."], "quench_ps": 13.8, "partly_crystallised": false, "density_g_cm3": 3.242, "optical_permittivity_zz": 2.732, "gap_ev": {"r2scan": 4.402, "hse06": 5.487, "dielectric_dependent_pbe0": 7.38, "dielectric_dependent_pbe0_with_vibrations": 7.201}, "cations": {"Al": {"anions_around": 4.163, "median_bond_angstrom": 1.776}, "La": {"anions_around": 7.2, "median_bond_angstrom": 2.553}}, "largest_force_left_ev_angstrom": 0.051, "structure_from_learned_potential": {"lattice_angstrom": [[11.527, 0.0, 0.0], [0.0, 11.527, 0.0], [0.0, 0.0, 11.527]], "sites_fractional": [["Al", 0.0367, 0.4667, 0.5466], ["O", 0.4554, 0.5047, 0.9166], ["Al", 0.6345, 0.6334, 0.1029], ["O", 0.1686, 0.2695, 0.1323], ["O", 0.5401, 0.5551, 0.214], ["O", 0.7114, 0.8735, 0.8288], ["O", 0.1729, 0.0988, 0.9488], ["Al", 0.6983, 0.1169, 0.2737], ["O", 0.3386, 0.3262, 0.689], ["Al", 0.4346, 0.9916, 0.8484], ["O", 0.5203, 0.9678, 0.7161], ["La", 0.1866, 0.1768, 0.6429], ["O", 0.9188, 0.3907, 0.6179], ["O", 0.39, 0.7798, 0.5555], ["Al", 0.1964, 0.862, 0.2318], ["O", 0.8609, 0.6561, 0.8291], ["O", 0.76, 0.7058, 0.0309], ["O", 0.6127, 0.3288, 0.2904], ["O", 0.7213, 0.9414, 0.0748], ["O", 0.1769, 0.1267, 0.4244], ["O", 0.7366, 0.1818, 0.4223], ["O", 0.0472, 0.6298, 0.0475], ["O", 0.3225, 0.3067, 0.932], ["O", 0.1021, 0.0105, 0.7311], ["O", 0.3586, 0.2117, 0.3089], ["Al", 0.9903, 0.9521, 0.0516], ["Al", 0.7068, 0.332, 0.4023], ["O", 0.0423, 0.5925, 0.6399], ["Al", 0.9225, 0.5043, 0.2935], ["Al", 0.1636, 0.6031, 0.7404], ["Al", 0.0546, 0.871, 0.763], ["La", 0.8833, 0.5004, 0.9884], ["Al", 0.2544, 0.9896, 0.0411], ["O", 0.9416, 0.0899, 0.0009], ["O", 0.6088, 0.6121, 0.4459], ["O", 0.8167, 0.3091, 0.9429], ["Al", 0.6538, 0.9002, 0.6845], ["Al", 0.5544, 0.6662, 0.3128], ["O", 1.0, 0.2103, 0.3149], ["O", 0.9884, 0.171, 0.5579], ["O", 0.9608, 0.4106, 0.1733], ["Al", 0.8081, 0.9348, 0.4395], ["Al", 0.3282, 0.0956, 0.4049], ["O", 0.2186, 0.8672, 0.3864], ["Al", 0.3758, 0.4222, 0.0202], ["O", 0.5696, 0.1797, 0.5954], ["O", 0.8333, 0.3892, 0.345], ["O", 0.6896, 0.4857, 0.078], ["Al", 0.4639, 0.0944, 0.6456], ["O", 0.0145, 0.212, 0.7913], ["Al", 0.5786, 0.4879, 0.81], ["O", 0.4424, 0.7604, 0.3195], ["O", 0.0191, 0.5281, 0.4089], ["O", 0.1639, 0.7604, 0.7675], ["Al", 0.4652, 0.6995, 0.6558], ["Al", 0.1824, 0.5788, 0.9962], ["Al", 0.5406, 0.4913, 0.5239], ["Al", 0.7126, 0.6952, 0.5247], ["Al", 0.9936, 0.7088, 0.1606], ["Al", 0.3693, 0.8439, 0.4228], ["O", 0.5244, 0.9752, 0.9628], ["O", 0.7271, 0.434, 0.7755], ["Al", 0.8992, 0.2877, 0.2406], ["Al", 0.4588, 0.6608, 0.9269], ["Al", 0.0245, 0.109, 0.4239], ["O", 0.4263, 0.7484, 0.797], ["O", 0.5219, 0.7221, 0.0478], ["O", 0.9607, 0.8081, 0.6605], ["O", 0.3467, 0.0883, 0.5571], ["O", 0.8055, 0.5999, 0.6024], ["O", 0.0144, 0.9145, 0.9044], ["O", 0.4063, 0.4488, 0.4803], ["O", 0.7969, 0.1943, 0.1714], ["O", 0.7333, 0.986, 0.5766], ["O", 0.7782, 0.2159, 0.6914], ["O", 0.5582, 0.3233, 0.8273], ["O", 0.101, 0.7462, 0.2561], ["O", 0.9594, 0.9682, 0.4261], ["La", 0.5081, 0.9078, 0.175], ["Al", 0.7781, 0.4515, 0.6353], ["O", 0.2627, 0.4899, 0.0883], ["Al", 0.0445, 0.0799, 0.8668], ["Al", 0.4119, 0.2803, 0.8107], ["Al", 0.3062, 0.441, 0.5944], ["O", 0.8838, 0.6332, 0.2309], ["O", 0.4685, 0.3375, 0.1128], ["La", 0.1865, 0.3291, 0.2997], ["Al", 0.4426, 0.1963, 0.1826], ["O", 0.3053, 0.9272, 0.9001], ["O", 0.2946, 0.6799, 0.9559], ["O", 0.2876, 0.5752, 0.6625], ["O", 0.8127, 0.7837, 0.4563], ["O", 0.9217, 0.8438, 0.1349], ["O", 0.416, 0.9793, 0.3651], ["O", 0.6154, 0.632, 0.8601], ["O", 0.1217, 0.9596, 0.1295], ["O", 0.711, 0.1264, 0.9106], ["Al", 0.2412, 0.2122, 0.0194], ["Al", 0.2872, 0.7865, 0.8511], ["O", 0.6628, 0.7425, 0.2264], ["O", 0.5276, 0.5489, 0.6667], ["Al", 0.7103, 0.2749, 0.8295], ["O", 0.1274, 0.5263, 0.8629], ["Al", 0.5874, 0.417, 0.1738], ["O", 0.6211, 0.7645, 0.6264], ["Al", 0.7084, 0.1406, 0.5715], ["Al", 0.7341, 0.7243, 0.8797], ["Al", 0.9154, 0.6672, 0.6912], ["Al", 0.7714, 0.8179, 0.1443], ["O", 0.3995, 0.1288, 0.7863], ["O", 0.7352, 0.9745, 0.3134], ["O", 0.3143, 0.8814, 0.1379], ["O", 0.3478, 0.1143, 0.0832], ["O", 0.672, 0.4055, 0.5316], ["Al", 0.8174, 0.1753, 0.0156], ["La", 0.0438, 0.7734, 0.4519], ["O", 0.1651, 0.3866, 0.5476], ["Al", 0.6714, 0.9814, 0.9401], ["Al", 0.928, 0.2431, 0.6733], ["O", 0.5655, 0.1111, 0.2025]]}, "structure_after_r2scan": {"lattice_angstrom": [[11.606, 0.04, 0.185], [0.04, 11.532, 0.375], [0.185, 0.375, 11.521]], "sites_fractional": [["Al", 0.0384, 0.4742, 0.5448], ["O", 0.4562, 0.5029, 0.9171], ["Al", 0.6322, 0.614, 0.1125], ["O", 0.1426, 0.2636, 0.1058], ["O", 0.5478, 0.5299, 0.242], ["O", 0.7125, 0.8728, 0.8361], ["O", 0.1763, 0.0927, 0.9351], ["Al", 0.6742, 0.1398, 0.2558], ["O", 0.3428, 0.3282, 0.683], ["Al", 0.4392, 0.9895, 0.8464], ["O", 0.5214, 0.9691, 0.713], ["La", 0.192, 0.1825, 0.6323], ["O", 0.9193, 0.3974, 0.6192], ["O", 0.3985, 0.7851, 0.5584], ["Al", 0.2015, 0.8523, 0.2294], ["O", 0.8607, 0.6551, 0.8286], ["O", 0.7598, 0.6853, 0.0321], ["O", 0.623, 0.2862, 0.2991], ["O", 0.7159, 0.9136, 0.0823], ["O", 0.1726, 0.1184, 0.4273], ["O", 0.7771, 0.197, 0.46], ["O", 0.0516, 0.6258, 0.0548], ["O", 0.3268, 0.3053, 0.9284], ["O", 0.1065, 0.0111, 0.7226], ["O", 0.3454, 0.2088, 0.2912], ["Al", 0.9946, 0.9477, 0.046], ["Al", 0.7074, 0.3237, 0.4179], ["O", 0.0416, 0.594, 0.6406], ["Al", 0.91, 0.5121, 0.2953], ["Al", 0.159, 0.6027, 0.7413], ["Al", 0.0574, 0.8712, 0.7582], ["La", 0.8929, 0.4981, 0.984], ["Al", 0.2565, 0.9829, 0.0331], ["O", 0.9459, 0.0864, 0.9963], ["O", 0.6106, 0.6258, 0.4567], ["O", 0.8235, 0.3119, 0.939], ["Al", 0.6562, 0.9023, 0.6929], ["Al", 0.5472, 0.6529, 0.321], ["O", 0.9986, 0.2277, 0.3161], ["O", 0.9972, 0.1822, 0.5617], ["O", 0.9596, 0.4237, 0.1771], ["Al", 0.797, 0.9632, 0.4427], ["Al", 0.3221, 0.0935, 0.3983], ["O", 0.2149, 0.8564, 0.3848], ["Al", 0.3776, 0.413, 0.0173], ["O", 0.58, 0.189, 0.5999], ["O", 0.8123, 0.3991, 0.3327], ["O", 0.6858, 0.4691, 0.0875], ["Al", 0.4689, 0.1012, 0.6388], ["O", 0.0244, 0.2148, 0.7868], ["Al", 0.5809, 0.4899, 0.8134], ["O", 0.4363, 0.7498, 0.3225], ["O", 0.0015, 0.5334, 0.4086], ["O", 0.1654, 0.7587, 0.7691], ["Al", 0.4779, 0.7088, 0.6593], ["Al", 0.1819, 0.5722, 0.998], ["Al", 0.545, 0.5005, 0.5354], ["Al", 0.7133, 0.7099, 0.523], ["Al", 0.0002, 0.7084, 0.1615], ["Al", 0.3653, 0.838, 0.4215], ["O", 0.5269, 0.971, 0.9607], ["O", 0.7266, 0.438, 0.7736], ["Al", 0.8903, 0.2965, 0.2422], ["Al", 0.4615, 0.6564, 0.9307], ["Al", 0.0202, 0.1223, 0.4285], ["O", 0.4294, 0.7473, 0.7988], ["O", 0.5177, 0.6991, 0.0573], ["O", 0.9655, 0.8115, 0.658], ["O", 0.3589, 0.1012, 0.545], ["O", 0.8092, 0.6113, 0.5984], ["O", 0.0162, 0.913, 0.8994], ["O", 0.4165, 0.4659, 0.4828], ["O", 0.7998, 0.2011, 0.1678], ["O", 0.7399, 0.9926, 0.5922], ["O", 0.7851, 0.2164, 0.7092], ["O", 0.5594, 0.3225, 0.8307], ["O", 0.1014, 0.7406, 0.2579], ["O", 0.9491, 0.987, 0.4236], ["La", 0.5133, 0.8976, 0.1753], ["Al", 0.7802, 0.4599, 0.6319], ["O", 0.2599, 0.4729, 0.0893], ["Al", 0.0495, 0.0766, 0.8571], ["Al", 0.4161, 0.2793, 0.8044], ["Al", 0.3063, 0.4485, 0.5897], ["O", 0.8754, 0.6475, 0.2309], ["O", 0.4677, 0.3329, 0.1168], ["La", 0.1755, 0.3357, 0.2632], ["Al", 0.4291, 0.1843, 0.1663], ["O", 0.3093, 0.9212, 0.8961], ["O", 0.2942, 0.6728, 0.9582], ["O", 0.2817, 0.5713, 0.6657], ["O", 0.8051, 0.8085, 0.4501], ["O", 0.9221, 0.8379, 0.1273], ["O", 0.4051, 0.9758, 0.3553], ["O", 0.6167, 0.6317, 0.8619], ["O", 0.1243, 0.9477, 0.1216], ["O", 0.7157, 0.1256, 0.926], ["Al", 0.2303, 0.2079, 0.0041], ["Al", 0.2883, 0.7828, 0.8488], ["O", 0.6566, 0.7248, 0.2282], ["O", 0.5288, 0.5551, 0.674], ["Al", 0.7128, 0.2785, 0.8362], ["O", 0.1182, 0.5264, 0.8708], ["Al", 0.5858, 0.396, 0.1873], ["O", 0.6274, 0.771, 0.6332], ["Al", 0.7202, 0.1468, 0.5936], ["Al", 0.7335, 0.7199, 0.8831], ["Al", 0.9156, 0.6701, 0.6888], ["Al", 0.7788, 0.7842, 0.1456], ["O", 0.4039, 0.1292, 0.7818], ["O", 0.7072, 0.013, 0.3344], ["O", 0.3196, 0.8762, 0.1343], ["O", 0.3359, 0.1117, 0.0741], ["O", 0.6748, 0.4148, 0.5336], ["Al", 0.8268, 0.1761, 0.0154], ["La", 0.0267, 0.7921, 0.4457], ["O", 0.1686, 0.3979, 0.5414], ["Al", 0.6755, 0.9774, 0.95], ["Al", 0.9321, 0.2485, 0.6753], ["O", 0.5578, 0.1087, 0.1725]]}, "run_times": ["r²SCAN and HSE06 on the channel in our DFT code, 2 runs (3 to 12 atoms): 17 to 235 s each on 16 vCPUs (AMD EPYC, Intel Xeon).", "melt and quench of the film with PET-MAD, 16 runs (177 atoms): 2,687 to 3,466 s each on 4 vCPUs (AMD EPYC).", "relaxation of the sheet on the film with PET-MAD and D3, 16 runs (213 atoms): 375 to 1,069 s each on 4 vCPUs (AMD EPYC, Intel Xeon).", "r²SCAN+rVV10 relaxation of the stack in our DFT code, 16 runs (213 atoms): 80 to 313 s each on 16 vCPUs (AMD EPYC, Intel Xeon).", "melt, quench and vibrations of the glass with PET-MAD, on its energy's gradient, 6 runs (120 atoms): 4,517 to 4,738 s each on 4 vCPUs (AMD EPYC).", "r²SCAN relaxation of the glass in our DFT code, 6 runs (120 atoms): 116 to 325 s each on 16 vCPUs (AMD EPYC, Intel Xeon).", "levels of the glass in our DFT code, once with HSE06 and twice with dielectric-dependent PBE0, 6 runs (120 atoms): 191 to 395 s each on 16 vCPUs (AMD EPYC, Intel Xeon)."]}